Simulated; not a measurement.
{"formula": "Y4InGa12", "space_group": "Im-3m", "property": "orbital make-up of the electronic states", "method": {"name": "r²SCAN, with Löwdin's projections of the states", "program": "our DFT code", "known_error": "In our tests on 61 crystals, our DFT code and VASP agreed within 0.05 eV on a centre and 1 point on a share nine times in ten, but another choice of orbitals often changes a share by 10 to 60% of itself, and typically moves a centre by 0.1 eV, or by 0.3 for an early metal's d and 0.7 for a metal's p."}, "notes": ["Our DFT code projects the states on free atoms' orbitals, made orthogonal by Löwdin's method, and our own script averages over energy, so counts and shares are approximate.", "A shell's centre is the mean energy of the middle 80% of its filled states, over all its element's atoms, and its marks are the means around their 10% and 90% points. Its count includes its share of the bonds, so a formally empty shell has one too.", "Energies are from the Fermi level, and states are counted down to −17 eV. A shell may have gaps between its marks, so its centre is a mean and needn't be a level. Weight in a distant band can pull a mark far out, and the centre too.", "Densities of states are of both spins, and are converged to about 5%, except beside narrow peaks and in dips. Those at the Fermi level are averaged over about 0.1 eV, so beside a steep edge they take in its tail.", "The rest of the states lies in shells that aren't named, such as most elements' outer s, or in no orbital, as between the atoms. Most metals' empty p shells aren't projected on, so their neighbours' counts and shares take in part of that weight.", "The d shell of Y is wide enough to take in part of the neighbours' states, so its weight in the filled states and at the Fermi level can be too high.", "These states are calculated without spin–orbit coupling, which would split In 5p."], "structure": {"cell": {"a": 8.746}, "sites": [["Y", "8c", 0.25, 0.25, 0.25], ["In", "2a", 0, 0, 0], ["Ga", "12d", 0.25, 0, 0.5], ["Ga", "12e", 0.321, 0, 0]], "relaxed_in": "r²SCAN", "starting_structure": "a calculated one from the Alexandria database"}, "values": {"filled_shells": {"Y 4d": {"electrons_per_atom": 2.2, "centre_eV": -2.68, "lower_mark_eV": -7.1, "upper_mark_eV": -0.5}, "In 5s": {"electrons_per_atom": 0.9, "centre_eV": -6.54, "lower_mark_eV": -9.3, "upper_mark_eV": -2.2}, "In 5p": {"electrons_per_atom": 2.0, "centre_eV": -4.0, "lower_mark_eV": -7.7, "upper_mark_eV": -1.3}, "Ga 4s": {"electrons_per_atom": 1.1, "centre_eV": -6.36, "lower_mark_eV": -10.2, "upper_mark_eV": -1.7}, "Ga 4p": {"electrons_per_atom": 2.1, "centre_eV": -3.62, "lower_mark_eV": -8.5, "upper_mark_eV": -0.9}}, "states_at_the_fermi_level_per_eV_per_atom": 0.44, "mean_states_per_eV_per_atom_in_ranges_from_the_fermi_level": {"−1.5 to 0 eV": 0.38, "−0.3 to 0 eV": 0.38, "0 to 0.3 eV": 0.4, "0 to 1.5 eV": 0.38}, "shares_at_the_fermi_level_percent": {"Ga 4p": 46, "Y 4d": 35, "Ga 4s": 13, "In 5s": 2, "In 5p": 1, "the rest": 3}, "states_at_the_fermi_level_per_eV_per_atom_of_its_element": {"Y 4d": 0.66, "In 5s": 0.12, "In 5p": 0.062, "Ga 4s": 0.08, "Ga 4p": 0.29}}, "ground_state": {"method": "r²SCAN", "program": "our DFT code", "energy_above_hull_meV_per_atom": 47, "magnetic_order": "none"}, "notes_on_the_results": {"notes": ["Within 1.5 eV of the Fermi level the density of states, per eV and atom and averaged over about 0.1 eV, is highest (0.63) at the lower end of that range. Within 1.5 eV of the Fermi level it is lowest (0.23) at −0.50 eV."]}, "run_times": {"this_property": ["Our DFT code, r²SCAN single point with density of states (17 atoms, 6×6×6 k-mesh, 11×11×11 k-mesh for the density of states): 18 s on 16 vCPUs (AMD EPYC)."]}}